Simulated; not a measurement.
{"formula": "MgNiCm2O6", "space_group": "R-3", "property": "magnetic ordering temperature, exchange couplings and magnons", "method": {"name": "r²SCAN+U (U = 2.4 eV on Ni) fit to collinear orders' energies, with a classical Monte Carlo", "program": "The DFT code and UppASD 6.0.2", "known_error": "Our tests had too few crystals with such spins to give its error."}, "notes": ["The couplings are from the energies of collinear orders, with the relaxed crystal held. 14 runs were made, in cells of up to 20 atoms. The k-meshes have 48 to 98 points.", "The Curie–Weiss temperature is much rougher than an ordering temperature, and can have the wrong sign where couplings compete.", "With the same couplings, quantum spins S would have mean-field and Curie–Weiss temperatures (S + 1)/S times as large as these classical ones.", "With a U the couplings and magnons may still be too strong. Classical spins order too low, which can hide that in the temperature.", "The remaining notes are on the crystal's structure and ground state.", "Nearly all the compounds of Cm from which the hull is built are copies of like elements' compounds, so a missing competing phase is likelier than usual.", "In our tests on oxides, the gap in r²SCAN with a U missed measured ones by 0.5 eV on average, and was about as often too wide as too narrow.", "With spin–orbit coupling a gap in r²SCAN+U is usually too narrow, so it needn't be nearer the real one than the gap without.", "r²SCAN+U can choose the wrong magnetic order, or give one to a crystal that really has none."], "structure": {"cell": {"a": 5.458, "c": 12.856}, "sites": [["Mg", "3a", 0, 0, 0], ["Ni", "3b", 0, 0, 0.5], ["Cm", "6c", 0, 0, 0.2533], ["O", "18f", 0.0183, 0.437, 0.2488]], "relaxed_in": "r²SCAN+U (U = 2.4 eV on Ni)", "starting_structure": "a guess, made by putting other elements into another crystal's structure, with its cell estimated from like compounds, by learned potentials and a fit to DFT's volumes"}, "values": {"neel_temperature_K": null}, "ground_state": {"method": "r²SCAN+U", "program": "dft", "energy_above_hull_meV_per_atom": 51, "magnetic_order": "antiferromagnetic"}, "notes_on_the_results": {"notes": ["Because of the f moments of Cm, none of the figures below is given as a value.", "They are fitted to E = −Σ J e·e over pairs of unit vectors, so a positive J favours parallel spins. There are 7 couplings, out to 7.6 Å, which take in those of longer bonds. The fit has no separate term for 2 bonds within that reach, the shortest at 6.63 Å, so their couplings are either missing or taken in by others. The fit misses the energies by 0.00 meV per spin, where those energies span 13 meV per spin. The spins are Cm 7.0 μB, by the orders' net moments. Spin–orbit coupling is left out, and the functional describes the f moments of Cm badly, so what follows may be far from the truth.", "The chief couplings in meV, each with the first atom's number of such neighbours and how their spins lie: Cm–Cm −2.59 (3 at 3.76 Å, opposed), −1.70 (3 at 3.86 Å, opposed), −0.01 (6 at 5.32 Å, parallel), +0.18 (6 at 5.46 Å, parallel), −0.10 (1 at 6.34 Å, opposed), +0.06 (1 at 6.51 Å, opposed), +0.03 (6 at 7.62 Å, parallel).", "All of one atom's couplings add up to: Cm +14.0 meV. In such a sum each counts as positive where it favours this order. In the model, parallel spins lie 13 meV per spin above this order, with the structure held.", "In the model this order is stable against every small turn, so no spiral, canting or other order lies lower.", "In a classical Monte Carlo (UppASD) it orders at 40 K, against 54 K in mean field. The Curie–Weiss temperature is −45 K for these classical spins.", "Magnons, by UppASD's linear spin-wave theory without anisotropy: their band is 4.2 meV wide, and long waves travel at 1.4 km/s."]}, "run_times": {"this_property": ["r²SCAN+U single point, 6 runs (spin-polarised): from 19 s (10 atoms, 98 k-points) to 77 s (20 atoms, 49 k-points) on 4 vCPUs, summing to 4.4 min.", "r²SCAN+U single point, 8 runs (20 atoms, spin-polarised): from 12 s (48 k-points) to 94 s (60 k-points) on 16 vCPUs, summing to 5.1 min.", "UppASD, classical Heisenberg Monte Carlo temperature scan with the model's ground state and spin waves (2 spins and 26 couplings per cell, supercells of some thousands of spins): 27 s on 16 vCPUs (AMD EPYC).", "Together these used 1.8 vCPU-hours."]}}